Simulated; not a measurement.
{"material": "amorphous Y₇₆Zr₁₇Si₇ oxide", "nominal_atomic_percent": {"O": 61.83, "Si": 2.67, "Y": 29.01, "Zr": 6.49}, "how_its_cells_were_made": "The learned potential PET-MAD-S 1.6 cooled 6 melts of about 99 atoms (starting temperature 3700 to 4200 K) at 82 to 270 K/ps, with its pressure corrected to DFT's, to 45% of their starting temperature, and then to 300 K in a few ps. VASP, in r²SCAN+rVV10 without spin, then relaxed each glass's atoms and volume at 0 K. Springs kept the hot anions from pairing. So fast a quench leaves more disorder than a real glass has, and the composition may really crystallise or unmix.", "cell": "Number 5 of 6. One cell's values scatter about the glass's.", "atoms_in_the_cell": {"O": 63, "Si": 2, "Y": 30, "Zr": 7}, "structure": {"method": "A learned potential's quench, last relaxed in r²SCAN+rVV10 by our DFT code.", "cubic_cell_side_angstrom": 11.216, "positions_angstrom": {"O": [[7.59, 10.58, 7.51], [8.13, 4.24, 1.47], [1.02, 8.4, 0.76], [9.36, 1.46, 2.73], [9.89, 9.54, 4.97], [6.69, 7.57, 2.05], [1.92, 0.56, 9.26], [4.83, 10.38, 6.82], [4.07, 6.82, 9.04], [6.76, 1.92, 2.24], [4.83, 10.02, 4.05], [2.91, 2.1, 5.87], [10.15, 10.08, 7.61], [7.37, 4.41, 10.11], [3.0, 9.27, 9.27], [1.33, 6.45, 9.03], [8.29, 9.8, 10.86], [5.63, 9.9, 9.54], [7.2, 1.54, 10.56], [6.59, 10.37, 1.99], [1.13, 2.72, 0.25], [9.6, 7.37, 1.37], [8.99, 5.38, 6.56], [11.1, 10.27, 10.18], [10.78, 5.02, 0.76], [3.29, 0.44, 3.0], [0.63, 5.29, 6.24], [4.59, 4.03, 10.18], [9.85, 1.75, 0.1], [5.03, 4.85, 1.86], [7.04, 7.22, 10.29], [6.71, 4.2, 4.72], [1.47, 4.96, 3.17], [1.92, 0.15, 0.64], [9.77, 7.65, 9.73], [3.08, 7.58, 3.17], [8.48, 0.64, 5.1], [4.56, 1.36, 0.81], [11.18, 1.66, 5.79], [8.5, 6.38, 4.07], [7.86, 2.11, 7.86], [2.42, 3.63, 8.61], [9.87, 10.06, 1.97], [0.82, 1.96, 3.05], [4.07, 9.12, 0.78], [0.22, 8.12, 6.73], [5.7, 1.29, 4.66], [4.39, 1.73, 8.83], [10.16, 4.73, 9.46], [6.99, 8.56, 4.63], [5.33, 6.44, 4.23], [1.48, 9.96, 4.09], [11.02, 7.17, 3.94], [10.04, 3.81, 4.0], [3.13, 7.87, 6.62], [2.27, 5.78, 0.62], [6.23, 7.51, 7.61], [1.76, 10.83, 6.77], [3.25, 5.02, 5.25], [10.76, 1.74, 8.75], [3.55, 3.27, 3.42], [4.73, 4.2, 7.59], [8.87, 7.92, 6.87]], "Si": [[4.04, 3.32, 8.84], [10.04, 8.96, 6.45]], "Y": [[8.88, 2.87, 9.59], [7.92, 2.43, 4.06], [4.75, 3.3, 5.38], [3.25, 11.17, 5.26], [6.29, 8.9, 0.29], [3.65, 11.12, 10.42], [10.47, 3.13, 1.84], [2.74, 5.74, 7.34], [1.07, 4.61, 10.38], [1.46, 1.69, 7.49], [8.87, 5.83, 11.08], [8.93, 8.37, 3.25], [2.61, 2.11, 1.76], [7.18, 6.54, 5.81], [0.55, 6.52, 1.9], [2.34, 9.76, 2.08], [10.5, 6.3, 8.02], [2.76, 7.5, 10.68], [6.11, 3.2, 0.46], [6.91, 5.41, 2.81], [5.92, 5.71, 9.16], [6.68, 10.55, 5.52], [6.38, 0.73, 8.7], [9.42, 0.87, 7.04], [10.73, 0.31, 3.97], [1.4, 3.35, 4.68], [1.06, 9.65, 8.35], [1.61, 7.99, 4.95], [7.96, 8.78, 8.79], [8.28, 0.47, 1.08]], "Zr": [[4.5, 8.7, 7.93], [0.4, 0.96, 10.56], [10.17, 5.5, 4.95], [3.52, 5.36, 3.17], [5.31, 8.22, 3.37], [5.3, 0.56, 2.67], [10.18, 8.98, 0.19]]}}, "density": {"method": "The volume that VASP's r²SCAN+rVV10 gave after the learned potential's quench.", "known_error": "It was 4% from the measured density (root mean square) in 45 oxide glasses and dense films.", "g_per_cm3": 5.14}, "thermal_conductivity": {"method": "Calculated by the harmonic theory of Allen and Feldman, in r²SCAN+rVV10 without spin, by our plane-wave PAW DFT code. That relaxed the cell's atoms again at its volume, to 0.003 eV/Å, and found its force constants by perturbation theory, at 500 eV and Γ. They were interpolated to 4×4×4 wavevectors, with the long-ranged forces of the Born charges. A mode's diffusivity sums its couplings to the others by the heat flux, and we gave that sum's delta function a Gaussian's standard deviation of 1 meV, which is four spacings of the lower half of the modes. The modes have Bose–Einstein statistics, and the structure is frozen at every temperature. Anharmonicity, the long free paths of sound waves, any electrons' heat and a film's interfaces are left out.", "known_error": "It usually reads low, and it failed its check on films. For about 55 bulk oxide glasses at room temperature, it gave a median 0.8 of the measured value, and 0.65 to 1.1 for eight in ten. About a quarter of those were measured as diffusivities, which we multiplied by our own heat capacities. For 19 oxide and nitride films the median was 0.8 too, but that range was 0.5 to 1.6, and it predicted the changes between one laboratory's films no better than assuming none. In–Zn and In–Ga–Zn oxides read 0.45 to 0.75, and no oxide of Hf or Zr could be checked. Other temperatures are nearly unchecked, and the cold values can be much lower still, as Si₃N₄'s was at 100 K.", "at_300_k_w_per_m_k": 0.893, "along_x_y_and_z_at_300_k_w_per_m_k": [0.943, 0.842, 0.895], "by_temperature_w_per_m_k": {"100 K": 0.473, "150 K": 0.65, "200 K": 0.766, "250 K": 0.842, "300 K": 0.893, "400 K": 0.953, "500 K": 0.984, "600 K": 1.0}}, "dielectric_response": {"method": "Perturbation theory in r²SCAN+rVV10 by our DFT code, on a shifted 2×2×2 mesh, with the ions' part from the harmonic modes at Γ. One soft mode can dominate that part in a cell.", "known_error": "These weren't themselves checked against measurements. In 356 oxide cells both constants were a median 2% above those of a method in VASP, whose static constant erred by about 25% against measured oxides. That one was 1.6 to 1.8 times too high for five of nine films with much La or Zr, and only 0.4 to 0.6 of the four highest measured constants, those of Nb₂O₅, SrTa₂O₆, LaLuO₃ and a bismuth borate.", "electronic_dielectric_constant": 3.97, "static_dielectric_constant": 19.0, "mean_born_charges_e": {"O": -2.41, "Si": 3.12, "Y": 3.74, "Zr": 4.73}}, "notes_on_the_results": {"remarks": ["3 of the 6 melts showed Bragg peaks at first, and ended amorphous only when cooled again, faster."]}, "run_times": ["r²SCAN+rVV10 relaxation, perturbation theory with a field and Allen–Feldman sums in our DFT code (102 atoms): 639 s on 16 vCPUs (AMD EPYC)."]}